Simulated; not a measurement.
{"formula": "BaFe2Se4", "space_group": "I4/m", "property": "effective masses", "method": {"name": "r²SCAN without spin–orbit coupling or phonons, as the bare bands' conductivity masses, averaged over each edge's carriers at 300 K", "program": "The DFT code and BoltzTraP2 26.3.1", "known_error": "We have no test on magnets, whose masses depend strongly on the functional."}, "notes": ["A carrier's mass is the harmonic mean over directions.", "The distance to the next band is the least at one k-point, among the states within 0.1 eV of the edge.", "The moments are held in their order, which a real crystal may have lost at 300 K. Another order, even of nearly the same energy, can halve or double a heavy mass.", "Coordinates of k are in the reciprocal axes of the conventional cell.", "The remaining notes are on the crystal's structure and ground state.", "A real form can lie above another if it is made at high pressure or temperature. DFT can also misrank two forms, as r²SCAN puts rutile above anatase, and hcp Co above bcc.", "r²SCAN can choose the wrong magnetic order, or give one to a crystal that really has none."], "caution": "Some of these results are doubtful; see the notes after them.", "values": {"electron_mass_mₑ": 2.3, "electron_masses_by_direction_mₑ": {"in the ab plane": 2.1, "along c": 3.0}, "electron_density_of_states_mass_mₑ": 6.4, "effective_density_of_conduction_states_at_300_K_per_cm3": 4.1e+20, "conduction_bottom_at": "zone-boundary point k = (0.5, 0.5, 0)", "distance_to_the_next_conduction_band_of_its_spin_eV": 0.06, "hole_mass_mₑ": 1.5, "hole_masses_by_direction_mₑ": {"in the ab plane": 3.9, "along c": 0.65}, "hole_density_of_states_mass_mₑ": 6.1, "effective_density_of_valence_states_at_300_K_per_cm3": 3.8e+20, "valence_top_at": "near k = (0.53, 0.21, 0.49)", "distance_to_the_next_valence_band_of_its_spin_eV": 0.23}, "structure": {"cell": {"a": 8.093, "c": 5.578}, "sites": [["Ba", "2a", 0, 0, 0], ["Fe", "4d", 0, 0.5, 0.25], ["Se", "8h", 0.1985, 0.3759, 0]], "relaxed_in": "r²SCAN", "starting_structure": "a calculated one from the Materials Project"}, "ground_state": {"method": "r²SCAN", "program": "dft", "energy_above_hull_meV_per_atom": 14, "magnetic_order": "antiferromagnetic"}, "notes_on_the_results": {"notes": ["HSE06 puts the conduction bottom at zone-boundary point k = (1, 0, 0), so the electrons' masses may differ from these.", "HSE06 puts the valence top at zone-boundary point k = (0.5, 0, 0.5), so the holes' masses may differ from these.", "The gap of these bands, 1.10 eV, is well under HSE06's, 1.88, but HSE06 can overstate the gaps of such compounds, so either may be the nearer.", "The remaining notes are on the crystal's structure and ground state.", "The crystal lies 14 meV per atom above another structure of this formula, one from our own calculations in space group Cccm.", "Without a U, the gap in r²SCAN of a compound with moments on an open d shell can be several times too narrow."]}, "run_times": {"this_property": ["r²SCAN single point with band energies, 5 runs (7 atoms, 256 k-points, spin-polarised): from 16 s (bands at 50 k-points) to 77 s (bands at 320 k-points) on 16 vCPUs, summing to 3.7 min.", "r²SCAN single point with band energies (7 atoms, 256 k-points, bands at 1 k-point, spin-polarised): 50 s on 4 vCPUs (AMD EPYC).", "BoltzTraP2, band interpolation and Boltzmann transport (7 atoms, 12 bands, 556 irreducible k-points): 12 s on 4 vCPUs (AMD EPYC).", "Together these used 64 vCPU-minutes."]}}